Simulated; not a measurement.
{"formula": "RbK2Sn2Br7", "space_group": "Imm2", "property": "Bader charges", "method": {"name": "r²SCAN+rVV10, with Bader's analysis of the density", "program": "our DFT code", "known_error": "In our tests on over 100 crystals, our DFT code's and VASP's mean charges of an element differed by 0.01 e in the median, and by about 0.3 e at most, in perchlorates, where our DFT code's match a calculation with all the electrons."}, "notes": ["Sites are numbered by element in the order of the structure's list, and are given only where an element's atoms differ by 0.05 e or more.", "A Bader charge is not an oxidation state: in a salt it's usually smaller, and in an alloy it also counts how the atoms share the space.", "Our own script averages the atoms' charges, and gives any maximum of the density on a bond between two like atoms of a non-metal or metalloid to those atoms.", "The values leave out spin–orbit coupling.", "The remaining notes are on the crystal's structure and ground state.", "The gap of a halide in r²SCAN+rVV10 is typically 25 to 35% too narrow, by our tests.", "With spin–orbit coupling a gap in r²SCAN+rVV10 is usually too narrow, so it needn't be nearer the real one than the gap without."], "caution": "The crystal's structure or ground state is in some doubt; see the notes after the results.", "structure": {"cell": {"a": 6.058, "b": 22.959, "c": 6.344}, "sites": [["Rb", "2a", 0, 0, 0], ["K", "4d", 0, 0.2617, 0.5056], ["Sn", "4d", 0, 0.3806, 0.9514], ["Br", "2b", 0, 0.5, 0.8402], ["Br", "4d", 0, 0.1144, 0.4485], ["Br", "4d", 0, 0.2496, 1.0097], ["Br", "4d", 0, 0.4017, 0.3644]], "relaxed_in": "r²SCAN+rVV10", "starting_structure": "a calculated one from the Alexandria database"}, "values": {"mean_charges_e": {"Rb": 0.9, "K": 0.83, "Sn": 1.15, "Br": -0.69}, "charges_of_unlike_sites_e": {"Br1": -0.65, "Br2": -0.7, "Br3": -0.75, "Br4": -0.65}, "mean_basin_volumes_Å3": {"Rb": 33.3, "K": 20.6, "Sn": 25.9, "Br": 43.2}}, "ground_state": {"method": "r²SCAN+rVV10", "program": "our DFT code", "energy_above_hull_meV_per_atom": 66, "magnetic_order": "none"}, "notes_on_the_results": {"notes": ["The basins leave out 3% of the cell, where the density is under 0.001 electrons per bohr³.", "The remaining notes are on the crystal's structure and ground state.", "The crystal's relaxation moved far from the starting structure."]}, "run_times": {"this_property": ["Our DFT code, r²SCAN+rVV10 single point with Bader charges (12 atoms, 120 k-points): 24 s on 16 vCPUs (Intel Xeon)."]}}